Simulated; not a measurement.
{"series": "AlN with 3 Si on cation sites and 1 cation vacancy, in a cell of 48 formula units, as a film", "what_changes": "the strain", "about": "These values are gathered from the members' own records, and the series may have further members that aren't given here. A pair of members is compared in the methods that have both. The methods disagree on it if two put it in opposite orders, each by more than any stated margin, and it's otherwise too close to tell if one is within that margin. Signs are counted likewise. A percentage is null where the mean size is within the margin. Agreement between methods doesn't show that they're right.", "quantities": [{"quantity": "the wurtzite phase's gap, in eV", "methods_and_checks": ["DFT, from structures that the learned potential PET-MAD proposed. Each semilocal functional has its own relaxations, and any other method is a single point on those of r²SCAN+rVV10. A film is a bulk cell, strained from its own composition's stress-free wurtzite phase. The gap counts a defect's level. The nearest checks against measurements follow. The HSE06 gap, against AlScN, AlBN, AlYN and ZnMgO films: 12% off on 13 values (mark 10%); the changes are 39% off; 7 of 8 go the right way. This missed our marks."], "members": [{"member": "-3%", "r²SCAN+rVV10": 3.4, "r²SCAN": 3.41, "PBEsol": 2.7, "LDA": 2.87, "HSE06": 4.16}, {"member": "-2%", "r²SCAN+rVV10": 3.36, "r²SCAN": 3.37, "PBEsol": 2.68, "LDA": 2.94, "HSE06": 4.13}, {"member": "-1%", "r²SCAN+rVV10": 3.32, "r²SCAN": 3.33, "PBEsol": 2.64, "LDA": 2.91, "HSE06": 4.08}, {"member": "0%", "r²SCAN+rVV10": 3.27, "r²SCAN": 3.27, "PBEsol": 2.6, "LDA": 2.86, "HSE06": 4.03}, {"member": "1%", "r²SCAN+rVV10": 3.21, "r²SCAN": 3.21, "PBEsol": 2.54, "LDA": 2.81, "HSE06": 3.96}, {"member": "2%", "r²SCAN+rVV10": 3.15, "r²SCAN": 3.15, "PBEsol": 2.49, "LDA": 2.76, "HSE06": 3.9}, {"member": "3%", "r²SCAN+rVV10": 3.08, "r²SCAN": 3.09, "PBEsol": 2.45, "LDA": 2.71, "HSE06": 3.83}], "agreement": {"margin": 0.03, "all methods": {"on_each_member's_sign": {"agree": 7, "disagree": 0}, "on_each_pair's_order": {"agree": 17, "disagree": 2, "too_close_to_tell": 2}}, "r²SCAN against r²SCAN+rVV10": {"on_each_member's_sign": {"agree": 7, "disagree": 0}, "on_each_pair's_order": {"agree": 21, "disagree": 0}, "mean_difference": 0.00571, "mean_absolute_difference_as_percent_of_the_mean_size": 0.2, "mean_absolute_difference_in_changes_between_members_as_percent_of_their_mean_size": 4.0}, "PBEsol against r²SCAN+rVV10": {"on_each_member's_sign": {"agree": 7, "disagree": 0}, "on_each_pair's_order": {"agree": 20, "disagree": 0, "too_close_to_tell": 1}, "mean_difference": -0.67, "mean_absolute_difference_as_percent_of_the_mean_size": 20.6, "mean_absolute_difference_in_changes_between_members_as_percent_of_their_mean_size": 17.4}, "LDA against r²SCAN+rVV10": {"on_each_member's_sign": {"agree": 7, "disagree": 0}, "on_each_pair's_order": {"agree": 17, "disagree": 2, "too_close_to_tell": 2}, "mean_difference": -0.419, "mean_absolute_difference_as_percent_of_the_mean_size": 12.9, "mean_absolute_difference_in_changes_between_members_as_percent_of_their_mean_size": 36.9}, "HSE06 against r²SCAN+rVV10": {"on_each_member's_sign": {"agree": 7, "disagree": 0}, "on_each_pair's_order": {"agree": 20, "disagree": 0, "too_close_to_tell": 1}, "mean_difference": 0.757, "mean_absolute_difference_as_percent_of_the_mean_size": 23.3, "mean_absolute_difference_in_changes_between_members_as_percent_of_their_mean_size": 6.0}}}, {"quantity": "the barrier to uniform reversal by the layered hexagonal structure, in meV per formula unit", "methods_and_checks": ["DFT, from structures that the learned potential PET-MAD proposed. Each semilocal functional has its own relaxations, and any other method is a single point on those of r²SCAN+rVV10. A film is a bulk cell, strained from its own composition's stress-free wurtzite phase. A barrier is its top over the starting state, so it leaves out the larger climb from any lower structure on the way. Barriers have no measured values. The nearest checks against measurements follow, for r²SCAN+rVV10. The steepest slope of a uniform reversal's energy against its polarisation, in stress-free cells, against alloy films' coercive fields: 4.0 times as large on 9 values (mark 50%). This missed our marks. In clamped AlScN it's 6 times. Films switch by nuclei and moving walls. That slope's relative changes, against those of coercive fields: the changes are 39% off; 12 of 14 go the right way. This met our marks."], "members": [{"member": "-3%", "r²SCAN+rVV10": 638.6, "r²SCAN": 636.7, "PBEsol": 599.9, "LDA": 618.0, "HSE06": 633.1}, {"member": "-2%", "r²SCAN+rVV10": 557.7, "r²SCAN": 558.8, "PBEsol": 518.9, "LDA": 532.8, "HSE06": 553.1}, {"member": "-1%", "r²SCAN+rVV10": 480.6, "r²SCAN": 484.1, "PBEsol": 442.5, "LDA": 452.5, "HSE06": 476.9}, {"member": "0%", "r²SCAN+rVV10": 407.2, "r²SCAN": 412.6, "PBEsol": 370.3, "LDA": 376.9, "HSE06": 404.3}, {"member": "1%", "r²SCAN+rVV10": 337.2, "r²SCAN": 344.0, "PBEsol": 302.1, "LDA": 305.6, "HSE06": 335.1}, {"member": "2%", "r²SCAN+rVV10": 270.4, "r²SCAN": 278.4, "PBEsol": 237.5, "LDA": 238.3, "HSE06": 269.1}, {"member": "3%", "r²SCAN+rVV10": 206.4, "r²SCAN": 215.3, "PBEsol": 176.2, "LDA": 174.6, "HSE06": 205.9}], "agreement": {"margin": 2.0, "all methods": {"on_each_member's_sign": {"agree": 7, "disagree": 0}, "on_each_pair's_order": {"agree": 21, "disagree": 0}}, "r²SCAN against r²SCAN+rVV10": {"on_each_member's_sign": {"agree": 7, "disagree": 0}, "on_each_pair's_order": {"agree": 21, "disagree": 0}, "mean_difference": 4.54, "mean_absolute_difference_as_percent_of_the_mean_size": 1.2, "mean_absolute_difference_in_changes_between_members_as_percent_of_their_mean_size": 2.5}, "PBEsol against r²SCAN+rVV10": {"on_each_member's_sign": {"agree": 7, "disagree": 0}, "on_each_pair's_order": {"agree": 21, "disagree": 0}, "mean_difference": -35.8, "mean_absolute_difference_as_percent_of_the_mean_size": 8.7, "mean_absolute_difference_in_changes_between_members_as_percent_of_their_mean_size": 2.0}, "LDA against r²SCAN+rVV10": {"on_each_member's_sign": {"agree": 7, "disagree": 0}, "on_each_pair's_order": {"agree": 21, "disagree": 0}, "mean_difference": -28.5, "mean_absolute_difference_as_percent_of_the_mean_size": 6.9, "mean_absolute_difference_in_changes_between_members_as_percent_of_their_mean_size": 2.6}, "HSE06 against r²SCAN+rVV10": {"on_each_member's_sign": {"agree": 7, "disagree": 0}, "on_each_pair's_order": {"agree": 21, "disagree": 0}, "mean_difference": -2.94, "mean_absolute_difference_as_percent_of_the_mean_size": 0.7, "mean_absolute_difference_in_changes_between_members_as_percent_of_their_mean_size": 1.2}}}, {"quantity": "the barrier on the lowest free path found, in meV per formula unit", "methods_and_checks": ["DFT, from structures that the learned potential PET-MAD proposed. Each semilocal functional has its own relaxations, and any other method is a single point on those of r²SCAN+rVV10. A film is a bulk cell, strained from its own composition's stress-free wurtzite phase. A barrier is its top over the starting state, so it leaves out the larger climb from any lower structure on the way. On a free path the rows of atoms needn't reverse in step, so its barrier depends on the cell's size. The main method is r²SCAN+rVV10. The other methods have only the saddle that is highest in the main one. Barriers have no measured values. The nearest checks against measurements follow, for r²SCAN+rVV10. The steepest slope of a uniform reversal's energy against its polarisation, in stress-free cells, against alloy films' coercive fields: 4.0 times as large on 9 values (mark 50%). This missed our marks. In clamped AlScN it's 6 times. Films switch by nuclei and moving walls. That slope's relative changes, against those of coercive fields: the changes are 39% off; 12 of 14 go the right way. This met our marks."], "members": [{"member": "-3%", "r²SCAN+rVV10": 80.5, "r²SCAN": 76.2, "PBEsol": 80.0, "LDA": 83.5, "HSE06": 76.9}, {"member": "-2%", "r²SCAN+rVV10": 79.3, "r²SCAN": 75.0, "PBEsol": 78.3, "LDA": 81.8, "HSE06": 75.6}, {"member": "-1%", "r²SCAN+rVV10": 72.4, "r²SCAN": 69.2, "PBEsol": 71.0, "LDA": 73.7, "HSE06": 70.3}, {"member": "0%", "r²SCAN+rVV10": 71.5, "r²SCAN": 68.0, "PBEsol": 70.1, "LDA": 73.1, "HSE06": 68.4}, {"member": "1%", "r²SCAN+rVV10": 67.0, "r²SCAN": 64.4, "PBEsol": 65.1, "LDA": 67.4, "HSE06": 65.3}, {"member": "2%", "r²SCAN+rVV10": 65.4, "r²SCAN": 63.1, "PBEsol": 63.0, "LDA": 65.1, "HSE06": 63.8}, {"member": "3%", "r²SCAN+rVV10": 60.9, "r²SCAN": 59.0, "PBEsol": 58.3, "LDA": 60.2, "HSE06": 59.6}], "agreement": {"margin": 2.0, "all methods": {"on_each_member's_sign": {"agree": 7, "disagree": 0}, "on_each_pair's_order": {"agree": 18, "disagree": 0, "too_close_to_tell": 3}}, "r²SCAN against r²SCAN+rVV10": {"on_each_member's_sign": {"agree": 7, "disagree": 0}, "on_each_pair's_order": {"agree": 18, "disagree": 0, "too_close_to_tell": 3}, "mean_difference": -3.16, "mean_absolute_difference_as_percent_of_the_mean_size": 4.4, "mean_absolute_difference_in_changes_between_members_as_percent_of_their_mean_size": 13.2}, "PBEsol against r²SCAN+rVV10": {"on_each_member's_sign": {"agree": 7, "disagree": 0}, "on_each_pair's_order": {"agree": 18, "disagree": 0, "too_close_to_tell": 3}, "mean_difference": -1.6, "mean_absolute_difference_as_percent_of_the_mean_size": 2.3, "mean_absolute_difference_in_changes_between_members_as_percent_of_their_mean_size": 10.4}, "LDA against r²SCAN+rVV10": {"on_each_member's_sign": {"agree": 7, "disagree": 0}, "on_each_pair's_order": {"agree": 18, "disagree": 0, "too_close_to_tell": 3}, "mean_difference": 1.11, "mean_absolute_difference_as_percent_of_the_mean_size": 2.0, "mean_absolute_difference_in_changes_between_members_as_percent_of_their_mean_size": 19.5}, "HSE06 against r²SCAN+rVV10": {"on_each_member's_sign": {"agree": 7, "disagree": 0}, "on_each_pair's_order": {"agree": 18, "disagree": 0, "too_close_to_tell": 3}, "mean_difference": -2.44, "mean_absolute_difference_as_percent_of_the_mean_size": 3.4, "mean_absolute_difference_in_changes_between_members_as_percent_of_their_mean_size": 13.7}}}, {"quantity": "the polarisation that reverses by the layered hexagonal structure, in μC/cm²", "methods_and_checks": ["DFT, from structures that the learned potential PET-MAD proposed. Each semilocal functional has its own relaxations, and any other method is a single point on those of r²SCAN+rVV10. A film is a bulk cell, strained from its own composition's stress-free wurtzite phase. The nearest checks against measurements follow, for r²SCAN+rVV10. The polarisation, against the remanent one of AlScN, AlBN, AlYN, AlGdN, GaScN and ZnMgO films: 7% off on 15 values (mark 10%); the changes are 37% off; 6 of 6 go the right way. This met our marks."], "members": [{"member": "-3%", "r²SCAN+rVV10": 151.5, "r²SCAN": 151.0, "PBEsol": 150.7, "LDA": 153.3}, {"member": "-2%", "r²SCAN+rVV10": 146.4, "r²SCAN": 146.0, "PBEsol": 145.5, "LDA": 148.0}, {"member": "-1%", "r²SCAN+rVV10": 141.4, "r²SCAN": 141.1, "PBEsol": 140.4, "LDA": 142.8}, {"member": "0%", "r²SCAN+rVV10": 136.7, "r²SCAN": 136.4, "PBEsol": 135.5, "LDA": 137.7}, {"member": "1%", "r²SCAN+rVV10": 132.0, "r²SCAN": 131.8, "PBEsol": 130.6, "LDA": 132.6}, {"member": "2%", "r²SCAN+rVV10": 127.3, "r²SCAN": 127.3, "PBEsol": 125.8, "LDA": 127.6}, {"member": "3%", "r²SCAN+rVV10": 122.7, "r²SCAN": 122.8, "PBEsol": 120.8, "LDA": 122.5}], "agreement": {"margin": 0.3, "all methods": {"on_each_member's_sign": {"agree": 7, "disagree": 0}, "on_each_pair's_order": {"agree": 21, "disagree": 0}}, "r²SCAN against r²SCAN+rVV10": {"on_each_member's_sign": {"agree": 7, "disagree": 0}, "on_each_pair's_order": {"agree": 21, "disagree": 0}, "mean_difference": -0.229, "mean_absolute_difference_as_percent_of_the_mean_size": 0.2, "mean_absolute_difference_in_changes_between_members_as_percent_of_their_mean_size": 2.0}, "PBEsol against r²SCAN+rVV10": {"on_each_member's_sign": {"agree": 7, "disagree": 0}, "on_each_pair's_order": {"agree": 21, "disagree": 0}, "mean_difference": -1.24, "mean_absolute_difference_as_percent_of_the_mean_size": 0.9, "mean_absolute_difference_in_changes_between_members_as_percent_of_their_mean_size": 3.7}, "LDA against r²SCAN+rVV10": {"on_each_member's_sign": {"agree": 7, "disagree": 0}, "on_each_pair's_order": {"agree": 21, "disagree": 0}, "mean_difference": 0.929, "mean_absolute_difference_as_percent_of_the_mean_size": 0.7, "mean_absolute_difference_in_changes_between_members_as_percent_of_their_mean_size": 7.0}}}]}